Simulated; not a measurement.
{"formula": "BaCa2Ag6", "space_group": "P6/mmm", "property": "Bader charges", "method": {"name": "r²SCAN, with Bader's analysis of the density", "program": "our DFT code", "known_error": "In our tests on over 100 crystals, our DFT code's and VASP's mean charges of an element differed by 0.01 e in the median, and by about 0.3 e at most, in perchlorates, where our DFT code's match a calculation with all the electrons."}, "notes": ["A Bader charge is not an oxidation state: in a salt it's usually smaller, and in an alloy it also counts how the atoms share the space.", "Our own script averages the atoms' charges, and gives any maximum of the density on a bond between two like atoms of a non-metal or metalloid to those atoms.", "Electrons between the atoms, as in an electride, count as an atom's unless the density has a maximum there."], "structure": {"cell": {"a": 8.287, "c": 3.841}, "sites": [["Ba", "1a", 0, 0, 0], ["Ca", "2c", "1/3", "2/3", 0], ["Ag", "6k", 0.338, 0, 0.5]], "relaxed_in": "r²SCAN", "starting_structure": "a calculated one from the Alexandria database"}, "values": {"mean_charges_e": {"Ba": 1.22, "Ca": 1.43, "Ag": -0.68}, "mean_basin_volumes_Å3": {"Ba": 25.8, "Ca": 15.7, "Ag": 28.5}}, "ground_state": {"method": "r²SCAN", "program": "our DFT code", "energy_above_hull_meV_per_atom": 53, "magnetic_order": "none"}, "run_times": {"this_property": ["Our DFT code, r²SCAN single point with Bader charges (9 atoms, 468 k-points): 26 s on 4 vCPUs (AMD EPYC)."]}}